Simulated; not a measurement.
{"formula": "CaPd5Bi2", "space_group": "I4/mmm", "property": "electric field gradients and quadrupole couplings", "method": {"name": "r²SCAN", "program": "our DFT code", "known_error": "In our tests on 74 crystals, 83 quadrupole couplings of various elements lay typically 10% from the measured ones, and within 25% four times in five, though small ones can be far off."}, "notes": ["The gradients are for atoms at rest. Vzz is the tensor's principal value of largest size. A coupling is the size of eQVzz/h, for the isotope's tabulated quadrupole moment Q (Stone, IAEA, INDC(NDS)-0833, 2021, and for Bi arXiv:2503.19488). A site's number counts its element's sites in the structure's order. The gradients are calculated with harder PAW data than usual, which can change the gradients at elements other than Bi by about a tenth.", "Spin–orbit coupling is left out, which can move the gradients at and beside Bi. In our tests it moved some heavy elements' by next to nothing, and Bi's in Bi₂Se₃ by over half."], "caution": "Some of these results are doubtful; see the notes after them.", "structure": {"cell": {"a": 5.061, "c": 12.023}, "sites": [["Ca", "2a", 0, 0, 0], ["Pd", "2b", 0, 0, 0.5], ["Pd", "8g", 0, 0.5, 0.1224], ["Bi", "4e", 0, 0, 0.2707]], "relaxed_in": "r²SCAN", "starting_structure": "a calculated one from the Alexandria database"}, "values": {"sites": {"Ca": {"Vzz_1e21_V_per_m2": 1.38, "asymmetry": 0.0, "isotope": "43Ca", "quadrupole_coupling_size_MHz": 1.36, "highest_NQR_line_MHz": 0.292}, "Pd1": {"Vzz_1e21_V_per_m2": 4.24, "asymmetry": 0.0, "isotope": "105Pd", "quadrupole_coupling_size_MHz": 67.6, "highest_NQR_line_MHz": 20.3}, "Pd2": {"Vzz_1e21_V_per_m2": 5.29, "asymmetry": 0.03, "isotope": "105Pd", "quadrupole_coupling_size_MHz": 84.4, "highest_NQR_line_MHz": 25.3}, "Bi": {"Vzz_1e21_V_per_m2": -31.2, "asymmetry": 0.0, "Vzz_axis": "along c (towards a neighbouring Pd)", "isotope": "209Bi", "quadrupole_coupling_size_MHz": 319, "highest_NQR_line_MHz": 53.1}}}, "ground_state": {"method": "r²SCAN", "program": "our DFT code", "energy_above_hull_meV_per_atom": 83, "magnetic_order": "none"}, "notes_on_the_results": {"notes": ["By Löwdin's projections, Bi's p orbital along the axis of Vzz holds 1.13 electrons, and the two across it 1.00 each on average. These counts move charge from anions to cations, so they compare only between sites with like neighbours, and to about 0.03 electron. In our tests an imbalance of under 0.2 electron followed the gradient poorly.", "The gradient at Pd1 and Pd2 is what is left of large parts that cancel. In our repeats of gradients over 0.3 × 10²¹ V/m² that passed our other checks, our DFT code's and VASP's sizes differed by over a quarter at 3 of 36 sites of Pd and 12 of 55 of Pt.", "At Ca, Pd1 and Pd2, a coarser mesh of k-points may change the gradient by up to a quarter, or by 0.04 × 10²¹ V/m² where it is small."]}, "run_times": {"this_property": ["Our DFT code, r²SCAN single point with electric field gradients (8 atoms, 3,087 k-points, 800 eV cutoff): 60 s on 16 vCPUs (Intel Xeon).", "Our DFT code, r²SCAN single point with electric field gradients (8 atoms, 1,200 k-points, 800 eV cutoff): 1.7 min on 4 vCPUs (Intel Xeon).", "Our DFT code, r²SCAN single point (8 atoms, 576 k-points): 25 s on 4 vCPUs (Intel Xeon).", "Together these used 24 vCPU-minutes."]}}